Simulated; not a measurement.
{"formula": "GaAlSe3", "space_group": "Cc", "property": "second-order optical susceptibility", "method": {"name": "r²SCAN perturbation theory to third order, for the electrons at low frequency with the ions held, on the structure from r²SCAN+rVV10", "program": "The DFT code, with our own scripts for the figures over directions", "known_error": "In our tests on 17 crystals with gaps over 1.5 eV in r²SCAN, a main entry was typically 15% from the one measured with infrared light and at worst 3 times it, in NaNO₂, and small entries were far rougher."}, "notes": ["The response has local fields but no excitons, and keeps r²SCAN's own gap, which is about 2.0 eV on its k-mesh, though a mesh can miss the band edges.", "d is half of χ⁽²⁾, in Voigt's notation with x along a, y along b and z normal to both. Symmetry, and Kleinman's at low frequency, gives the entries that aren't listed, and all change sign in the inverted crystal.", "A powder's d is Kurtz and Perry's root mean square over orientations, which ignores phase matching. The largest d is a size, without its sign.", "The remaining notes are on the crystal's structure and ground state.", "The gap in r²SCAN+rVV10 is typically 20 to 30% too narrow, by our tests."], "structure": {"cell": {"a": 6.671, "b": 11.716, "c": 6.65, "beta": 108.49}, "sites": [["Ga", "4a", 0, 0.2474, 0], ["Al", "4a", 0.0306, 0.4149, 0.5039], ["Se", "4a", 0.3705, 0.0779, 0.6206], ["Se", "4a", 0.3886, 0.2572, 0.1124], ["Se", "4a", 0.3965, 0.4163, 0.6419]], "relaxed_in": "r²SCAN+rVV10", "starting_structure": "a calculated one, made by putting other elements into a structure from the Materials Project or the Crystallography Open Database and relaxing it with the learned potential PET-OMat"}, "values": {"powder_d_pm_per_V": 29.7, "largest_d_with_pump_and_harmonic_polarised_alike_pm_per_V": 55.5, "light_polarised_for_that_d": "at θ = 1° from z and φ = 180° from x", "d_pm_per_V": {"d33": -55.4, "d11": 30.8, "d12": -23.1, "d32": 16.8, "d31": 13.4, "d13": 1.09}, "refractive_indices_for_light_polarised": {"along b": 2.486, "at θ = 72° from z and φ = 0° from x": 2.491, "along c": 2.543}, "miller_ratio_pm_per_V": 0.201}, "ground_state": {"method": "r²SCAN+rVV10", "program": "dft", "energy_above_hull_meV_per_atom": 5, "magnetic_order": "none"}, "notes_on_the_results": {"notes": ["Miller's ratio is the powder's d over the cube of the mean linear susceptibility. The run bounds its own numerical error at 0.01 pm/V in an entry of d."]}, "run_times": {"this_property": ["r²SCAN DFPT Raman tensors and χ⁽²⁾ with their ground state (10 atoms, 4×4×4 k-mesh, 6×6×6 k-mesh for the density and further k-points of its own for the field's response): 6.7 min on 16 vCPUs (AMD EPYC)."]}}